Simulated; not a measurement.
{"formula": "Pt2Te3", "space_group": "R-3m", "property": "electron–phonon coupling and superconductivity", "method": {"name": "Harmonic phonons and their coupling to the electrons by linear response in PBEsol, with spin–orbit coupling, and then the isotropic Eliashberg equations, with an assumed μ* of 0.13, the conventional value (arXiv:cond-mat/9604124), which we take at the phonons' root mean square energy", "program": "dft", "known_error": "In our tests on 11 heavy superconductors it gave 0.4 to 3.4 times the measured transition temperatures, and typically 0.8 times."}, "notes": ["The mesh of phonons stands for a supercell 16 Å wide. The electrons' smearing of 0.4 eV, with which the phonons were calculated, can hide a weak charge-density wave. For the sums over the Fermi surface, the phonons and their coupling were interpolated onto a much denser mesh.", "With an eighth of the points on the mesh for the Fermi surface, λ comes out within 1%. The full mesh's density of states is within 3% of the converged one. The phonons' own mesh wasn't refined. At q = (0, 0, 1.5) and q = (0.5, 0, 0.5) in the reciprocal axes of the cell that is given, where a distortion would double the primitive cell, the phonons are merely interpolated, so an instability there could be missed.", "A transition temperature of zero means that none was found down to 0.1 K.", "It's in PBEsol since we don't run r²SCAN's linear response with spin–orbit coupling."], "caution": "Some of these results are doubtful; see the notes after them.", "values": {"electron_phonon_coupling_lambda": 0.25, "lambda_by_the_element_that_moves": {"Pt": 0.11, "Te": 0.14}, "three_lowest_branches_share_of_lambda_percent": 25, "most_strongly_coupled_share_of_the_zone_that_gives_half_of_lambda_percent": 41, "superconducting_temperature_K": 0.0, "superconducting_temperature_at_other_mu_star_K": {"0.10": 0, "0.16": 0}, "superconducting_temperature_anisotropic_K": 0.0, "sommerfeld_coefficient_with_phonon_enhancement_mJ_per_K2_per_mol_of_formula_units": 4.0, "states_of_both_spins_at_fermi_level_per_eV_per_atom": 0.27, "plasma_energy_eV": 3.5, "root_mean_square_fermi_speed_1e6_m_per_s": 0.64, "coupling_weighted_logarithmic_mean_phonon_energy_meV": 11, "coupling_weighted_root_mean_square_phonon_energy_meV": 14, "lambda_times_mean_square_phonon_energy_meV2": 45, "phonon_energy_below_which_half_of_lambda_lies_meV": 12, "highest_phonon_energy_meV": 23}, "structure": {"cell": {"a": 4.012, "c": 51.682}, "sites": [["Pt", "6c", 0, 0, 0.0514], ["Pt", "6c", 0, 0, 0.1526], ["Te", "6c", 0, 0, 0.255], ["Te", "6c", 0, 0, 0.3585], ["Te", "6c", 0, 0, 0.4626]], "relaxed_in": "r²SCAN+rVV10", "starting_structure": "a calculated one from the Materials Project"}, "ground_state": {"method": "r²SCAN+rVV10", "program": "dft", "energy_above_hull_meV_per_atom": 0, "magnetic_order": "none"}, "notes_on_the_results": {"notes": ["The values aren't for the structure given, but for the one to which it relaxes again in PBEsol without dispersion forces or spin–orbit coupling, where its volume is 2.5% smaller and its cell's proportions change by 3%.", "The remaining notes are on the crystal's structure and ground state.", "The crystal's relaxation began in space group C2/m with 10 atoms in the primitive cell, and ended within 0.03 Å of the higher symmetry of space group R-3m."]}, "run_times": {"this_property": ["PBEsol single point (10 atoms, 49 k-points): 5 s on 4 vCPUs (Intel Xeon).", "PBEsol relaxation (10 atoms, 196 k-points, 7 steps): 28 s on 4 vCPUs (Intel Xeon).", "PBEsol relaxation (10 atoms, 400 k-points, 4 steps): 20 s on 16 vCPUs (Intel Xeon).", "PBEsol+SOC DFPT electron–phonon coupling with its ground state, Boltzmann resistivity and Eliashberg equations (10 atoms, 128 k-points, 16-point q-mesh, 3,456-point fine k- and q-mesh): 93 min on 60 vCPUs (Intel Xeon).", "Together these used 93 vCPU-hours."]}}